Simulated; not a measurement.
{"formula": "Sr5Sn4", "space_group": "C2/m", "property": "band gap", "method": {"name": "HSE06, without phonons or spin–orbit coupling, but for the values that name the coupling", "program": "dft", "known_error": "In our tests HSE06 closed several narrow gaps, of up to 0.3 eV, and an optical one of 0.75 eV. A zero can also be false where the real crystal has a lower symmetry."}, "values": {"band_gap_eV": 0.0, "band_gap_with_spin_orbit_eV": 0.0}, "structure": {"cell": {"a": 11.964, "b": 5.159, "c": 11.306, "beta": 111.88}, "sites": [["Sr", "2a", 0, 0, 0], ["Sr", "4i", 0.096, 0, 0.3935], ["Sr", "4i", 0.2429, 0, 0.8251], ["Sn", "4i", 0.3822, 0, 0.3893], ["Sn", "4i", 0.4505, 0, 0.1637]], "relaxed_in": "r²SCAN", "starting_structure": "a calculated one from the Alexandria database"}, "ground_state": {"method": "r²SCAN", "program": "dft", "energy_above_hull_meV_per_atom": 24, "band_gap_eV": 0.0, "band_gap_with_spin_orbit_eV": 0.0, "magnetic_order": "none"}, "notes_on_the_results": {"notes": ["The valence and conduction bands overlap, by at least 0.52 eV.", "When HSE06 is made self-consistent with spin–orbit coupling, any gap is still under 0.05 eV."]}, "run_times": {"this_property": ["HSE06 single point with band energies (9 atoms, 54 k-points, bands at 14 k-points): 22 s on 16 vCPUs (AMD EPYC).", "HSE06+SOC single point with band energies (9 atoms, 54 k-points, bands at 3 k-points): 1.8 min on 32 vCPUs (AMD EPYC).", "Together these used 64 vCPU-minutes."]}}